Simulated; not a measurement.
{"material": "amorphous SiO₂/largely crystalline HfO₂ with an oxide layer of 50% La and 50% W, at 10.9×10¹⁴ cations/cm²", "family": "thinner and thicker dipole layers between amorphous silica and largely crystalline hafnia", "design": {"dopant": "W", "codopant": "La", "share": 50, "cations": 12}, "added_cations_1e14_per_cm2": {"La": 5.44, "W": 5.44}, "method": "Learned potentials made this structure. NEP89 quenched the two films, and PET-MAD relaxed them, and then, with every mass set to 25 u, melted the middle of the stack at 5000 K, held it at 3200 K for 4.5 ps, cooled it to 1400 K in 9 ps and then to 100 K, and relaxed it. r²SCAN in our DFT code at 500 eV (PAW, Γ point, dipole correction) then relaxed it for up to 12 steps, towards 0.12 eV/Å. Atoms tagged 0 stayed where the potentials put them, and those tagged 2 moved as one body. The undoped stacks' and crystalline oxides' values were calculated beforehand in our DFT code, with the same PAW files. A threshold shift is the vacuum step of a blank, which is the same stack with a layer of HfO₂, less this stack's. The blank's layer has as many cations as this one. What HSE06 adds to the blank is taken from a blank with eight. No cell was tested for whether bonds still join the silica to the hafnia.", "check_against_measurements": {"summary": "At these doses this method failed its check, on La, Al and Y. With 4 cations their shifts from the blank were 0.165 V off (root mean square), where predicting no shift gives 0.166, and with 12 they were 0.37 V off, against 0.29. From the stack with no layer, which wasn't the check's zero, they were 0.05 and 0.20 V off. At both doses the three came out in the measured order, and differences between them were 0.04 and 0.31 V off, against 0.26 and 0.47 for predicting none. The measured values were interpolated or scaled from other doses. The other elements, and the gap, thickness and energy, are unchecked.", "properties": {}}, "limits": "There is no silicon channel, gate metal or fixed charge, and the layer was put at the interface by hand. The potentials have no explicit long-range electrostatics. PET-MAD's energies favour large dipoles more than r²SCAN's do, so it probably exaggerates differences between layers. The slab's free faces can set its gap. The melt's height is fixed by an assumed volume for each oxide, which the added thickness mostly repeats.", "zero_of_the_shifts": "The blank only adds HfO₂ to HfO₂, which should shift nothing, yet its vacuum step lies 0.41 ± 0.05 V from that of the stack with no layer, for an unknown cause. So the zero of these shifts is unsure by about that much, and those from the blank were mostly more negative than the measured ones.", "cells": 125, "threshold_shift_V": {"mean": -0.725, "standard_error": 0.071}, "added_thickness_angstrom": {"mean": 5.447, "standard_error": 0.027}, "slab_gap_r2SCAN_plus_HSE06_opening_eV": {"mean": 3.974, "standard_error": 0.046}, "energy_per_cation_from_crystalline_oxide_eV": {"mean": -0.345, "standard_error": 0.022}, "single_cells_shifts_V": [-1.45, 0.46, 1.1, -1.25, -1.22, -1.09, 0.2, 0.08, -1.56, -1.68, -2.07, -0.75, 0.32, -0.64, -1.06, -0.5, -0.73, -0.93, -1.0, -0.1, -0.76, -0.23, -1.75, -1.24, 0.55, -1.41, -0.85, -0.47, -1.59, -0.45, -0.58, -0.29, -1.78, 0.75, -2.49, -0.15, 0.16, -2.3, -0.2, -1.82, -0.79, -1.33, 0.34, 0.28, -1.38, -0.46, -1.96, -1.34, -0.4, -1.87, -0.73, 0.31, 0.42, -2.13, 0.67, 0.31, -1.01, -1.65, -0.85, 0.19, -0.43, -1.89, 0.77, -1.19, 0.33, 0.03, -1.18, -1.24, 0.27, -2.69, -0.55, -0.85, -1.05, -1.55, -0.45, -2.06, -0.3, 0.16, -0.03, -0.41, -1.58, -1.8, -0.49, -0.49, -1.73, -1.18, -0.33, 0.06, -0.57, -0.86, -1.05, -0.19, -1.48, -1.39, -0.08, -0.94, -0.74, -0.51, -0.9, -0.49, -1.6, -1.46, -0.34, 0.6, 0.03, -0.52, -1.19, -0.86, -0.56, -0.32, -0.81, -0.33, -2.51, -0.28, -0.78, -0.73, -0.74, 0.11, 0.66, -0.16, -0.04, -1.13, -0.32, -2.01, -0.14], "report": "Means over 125 cells, each ± its standard error. Learned potentials melted, quenched and relaxed them, and r²SCAN relaxed their middles further.\nLeft out: 2 because the gap was under 0.2 eV; 1 because an atom of the melt reached an outer face.\nThreshold shift from the blank: −0.73 ± 0.07 V. Single cells scatter by 0.80 V, with quartiles of −1.25, −0.73 and −0.16 V.\nThat is a dipole of −0.18 ± 0.02 D for each added cation, counted positive where the hafnia's side is positive.\nFrom the stack with no layer, the shift would be −0.32 ± 0.08 V. At this dose that zero came nearer the measurements, on the three elements that were compared.\nFormal ionic charges on the same atoms, with no electronic screening, would give −1.14 ± 0.42 V from the blank.\nIn 3 of the cells, HSE06 at fixed atoms moves the shift by −0.03 ± 0.04 V. That isn't included.\nMeasured with La alone, in other stacks: −55 mV for each 10¹⁴/cm² (Suarez-Segovia et al., IEEE Electron Device Letters), and −0.35 V from a cap of unknown dose (Sato et al., VLSI Symposium 2008).\nNo measured shift was compared for W.\nLa: effective coordination number 5.7, with La–O bonds of 2.44 Å. Of its oxygens, 25% also bind Si and 39% Hf. Its depths have a standard deviation of 2.8 Å.\nW: effective coordination number 4.4, with W–O bonds of 1.82 Å. Of its oxygens, 13% also bind Si and 35% Hf. Its depths have a standard deviation of 2.1 Å.\nAgainst the stack with no layer, Si–O–Si bridges change by −0.5 ± 0.2 a cell, and oxygens on just one Si by +1.0 ± 0.4. Against the blank, whose HfO₂ itself opens about two bridges, they change by +1.9 ± 0.2 and −3.7 ± 0.4.\nThickness added to the stack with no layer: +5.45 ± 0.03 Å. The melt was held 5.36 Å taller, by an assumed 49.2 Å³ for each added cation with its oxygen, so this thickness mostly repeats an input.\nGap of the whole slab: 3.97 ± 0.05 eV, against 5.10 in the blank. It is r²SCAN's mean of 2.89 eV, plus the 1.09 eV that HSE06 adds in 3 of the cells.\nIn r²SCAN the highest filled state lies 95% on O, with 38% in the two unmelted outer layers. In r²SCAN the lowest empty state lies 54% on W, 39% on O, with 1% in the two unmelted outer layers. A state's shares are as our DFT code divides it among the atoms, and another division would give other shares.\nEnergy to take in a cation from La₂O₃ (space group 164, relaxed in r²SCAN in VASP) and WO₃ (space group 14, relaxed in r²SCAN in VASP): −0.34 ± 0.02 eV. It includes what the fast quench leaves in the glass.\nThe blank's layer has as many cations as this one. What HSE06 adds to the blank is taken from a blank with eight. No cell was tested for whether bonds still join the silica to the hafnia.\nr²SCAN's root mean square force on the melted atoms was 0.23 eV/Å before it relaxed them. The largest force left in a cell has a median of 0.11 eV/Å, and is at most 3.22.", "run_times": ["melt and quench of 2 cells with the learned potential PET-MAD, 64 runs (183 atoms): 2,870 to 6,989 s each on 4 vCPUs (AMD EPYC, Intel Xeon).", "r²SCAN relaxation in our DFT code, 127 runs (183 atoms): 169 to 1,057 s each on 16 vCPUs (AMD EPYC, Intel Xeon).", "HSE06 single point in our DFT code, 3 runs (183 atoms): 567 to 1,254 s each on 16 vCPUs (AMD EPYC, Intel Xeon)."]}